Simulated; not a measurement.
{"formula": "C8H8Cl2O6", "space_group": "P2_1/c", "property": "electric field gradients and quadrupole couplings", "method": {"name": "r²SCAN+rVV10", "program": "dft", "known_error": "In our tests on 74 crystals, 83 quadrupole couplings of various elements lay typically 10% from the measured ones, and within 25% four times in five, though small ones can be far off."}, "notes": ["The gradients are for atoms at rest. Vzz is the tensor's principal value of largest size. A coupling is the size of eQVzz/h, for the isotope's tabulated quadrupole moment Q (Stone, IAEA, INDC(NDS)-0833, 2021). A site's number counts its element's sites in the structure's order.", "Our tests had no ²H. Where water or a CH₃, NH₃ or NH₄ group turns, a measured coupling is an average, and can be far smaller.", "The remaining notes are on the crystal's structure and ground state.", "In a crystal of molecules, the gap in r²SCAN+rVV10 was typically 35 to 45% narrower than by G₀W₀ in our tests."], "values": {"sites": {"C1": {"Vzz_1e21_V_per_m2": 2.89, "asymmetry": 0.27}, "C2": {"Vzz_1e21_V_per_m2": -3.27, "asymmetry": 0.57}, "C3": {"Vzz_1e21_V_per_m2": 1.97, "asymmetry": 0.38}, "C4": {"Vzz_1e21_V_per_m2": 3.57, "asymmetry": 0.6}, "H1": {"Vzz_1e21_V_per_m2": 2.82, "asymmetry": 0.07, "isotope": "2H", "quadrupole_coupling_size_MHz": 0.195, "highest_NQR_line_MHz": 0.149}, "H2": {"Vzz_1e21_V_per_m2": 1.52, "asymmetry": 0.24, "isotope": "2H", "quadrupole_coupling_size_MHz": 0.105, "highest_NQR_line_MHz": 0.085}, "H3": {"Vzz_1e21_V_per_m2": 3.79, "asymmetry": 0.13, "isotope": "2H", "quadrupole_coupling_size_MHz": 0.262, "highest_NQR_line_MHz": 0.205}, "H4": {"Vzz_1e21_V_per_m2": 3.82, "asymmetry": 0.11, "isotope": "2H", "quadrupole_coupling_size_MHz": 0.264, "highest_NQR_line_MHz": 0.205}, "O1": {"Vzz_1e21_V_per_m2": 11.8, "asymmetry": 0.06, "isotope": "17O", "quadrupole_coupling_size_MHz": 7.32, "highest_NQR_line_MHz": 2.19}, "O2": {"Vzz_1e21_V_per_m2": -14.6, "asymmetry": 0.26, "isotope": "17O", "quadrupole_coupling_size_MHz": 9.03, "highest_NQR_line_MHz": 2.67}, "O3": {"Vzz_1e21_V_per_m2": -14.4, "asymmetry": 0.72, "isotope": "17O", "quadrupole_coupling_size_MHz": 8.93, "highest_NQR_line_MHz": 2.48}, "Cl": {"Vzz_1e21_V_per_m2": 36.4, "asymmetry": 0.18, "Vzz_axis": "towards a neighbouring C", "isotope": "35Cl", "quadrupole_coupling_size_MHz": 71.9, "highest_NQR_line_MHz": 36.1}}}, "structure": {"cell": {"a": 10.479, "b": 7.113, "c": 6.621, "beta": 92.67}, "sites": [["C", "4e", 0.0421, 0.1814, 0.4722], ["C", "4e", 0.0855, 0.6491, 0.994], ["C", "4e", 0.1297, 0.0342, 0.4658], ["C", "4e", 0.2659, 0.0814, 0.435], ["H", "4e", 0.0754, 0.1762, 0.9527], ["H", "4e", 0.3787, 0.2318, 0.8289], ["H", "4e", 0.4255, 0.7186, 0.145], ["H", "4e", 0.4585, 0.6216, 0.8016], ["O", "4e", 0.2813, 0.2395, 0.3391], ["O", "4e", 0.3552, 0.5184, 0.9965], ["O", "4e", 0.4864, 0.6822, 0.6796], ["Cl", "4e", 0.1837, 0.6561, 0.4819]], "relaxed_in": "r²SCAN+rVV10", "starting_structure": "a measured one from the Crystallography Open Database"}, "ground_state": {"method": "r²SCAN+rVV10", "program": "dft", "energy_above_hull_meV_per_atom": 159, "magnetic_order": "none"}, "notes_on_the_results": {"notes": ["By Löwdin's projections, Cl's p orbital along the axis of Vzz holds 1.25 electrons, and the two across it 1.93 each on average. These counts move charge from anions to cations, so they compare only between sites with like neighbours, and to about 0.03 electron. In our tests such counts followed large changes of a gradient, but not always those of about 10%.", "The remaining notes are on the crystal's structure and ground state.", "Its volume ends 7% smaller than in the measured structure from which it began. The calculation leaves out thermal and zero-point expansion."]}, "run_times": {"this_property": ["r²SCAN+rVV10 single point with electric field gradients (48 atoms, 90 k-points): 16 s on 16 vCPUs (AMD EPYC).", "r²SCAN+rVV10 single point (48 atoms, 90 k-points): 19 s on 16 vCPUs (AMD EPYC).", "Together these used 9.3 vCPU-minutes."]}}